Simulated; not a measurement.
{"formula": "RbTlSiS3", "space_group": "C2/m", "property": "band gap", "method": {"name": "HSE06, without phonons or spin–orbit coupling, but for the values that name the coupling", "program": "dft", "known_error": "In our tests on 150 semiconductors to which it gave 1 to 4 eV, HSE06 missed the measured gap by 0.3 eV on average, and was up to about 1 eV too narrow in ionic ones."}, "notes": ["The change that spin–orbit coupling makes to the gap is from HSE06 made self-consistent with it.", "In our tests on 16 gaps under 4 eV, HSE06 with the coupling was 0.2 eV narrower than measured on average, and it can be 1 eV narrower in an ionic crystal.", "Coordinates of k are in the reciprocal axes of the conventional cell."], "values": {"band_gap_eV": 3.13, "gap_type": "indirect", "valence_top_at": "zone-boundary point k = (0.5, 0.5, 0)", "conduction_bottom_at": "zone-boundary point k = (0, 0, 0.5)", "least_direct_gap_eV": 3.49, "least_direct_gap_at": "zone-boundary point k = (0.5, 0.5, 0)", "band_gap_with_spin_orbit_eV": 3.06, "least_direct_gap_with_spin_orbit_eV": 3.31}, "structure": {"cell": {"a": 12.857, "b": 6.721, "c": 9.374, "beta": 124.86}, "sites": [["Rb", "4i", 0.2045, 0, 0.8216], ["Tl", "4i", 0.3997, 0, 0.6097], ["Si", "4i", 0.1133, 0, 0.1813], ["S", "4g", 0, 0.2399, 0], ["S", "4i", 0.1101, 0, 0.4007], ["S", "4i", 0.2957, 0, 0.237]], "relaxed_in": "r²SCAN+rVV10", "starting_structure": "a calculated one, made by putting other elements into a structure from the Materials Project or the Crystallography Open Database and relaxing it with the learned potential PET-OMat"}, "ground_state": {"method": "r²SCAN+rVV10", "program": "dft", "energy_above_hull_meV_per_atom": 0, "band_gap_eV": 2.68, "band_gap_with_spin_orbit_eV": 2.61, "magnetic_order": "none"}, "run_times": {"this_property": ["HSE06 single point with band energies, 2 runs (12 atoms): 16 s (16 k-points, bands at 2 k-points) and 19 s (36 k-points, bands at 5 k-points) on 16 vCPUs (AMD EPYC).", "HSE06+SOC single point with band energies (12 atoms, 16 k-points, bands at 2 k-points): 94 s on 16 vCPUs (AMD EPYC).", "Together these used 34 vCPU-minutes."]}}